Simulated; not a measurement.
{"formula": "Mn3SnN", "space_group": "Pm-3m", "property": "orbital make-up of the electronic states", "method": {"name": "r²SCAN, with Löwdin's projections of the states", "program": "our DFT code", "known_error": "In our tests on 61 crystals, our DFT code and VASP agreed within 0.05 eV on a centre and 1 point on a share nine times in ten, but another choice of orbitals often changes a share by 10 to 60% of itself, and typically moves a centre by 0.1 eV, or by 0.3 for an early metal's d and 0.7 for a metal's p."}, "notes": ["Our DFT code projects the states on free atoms' orbitals, made orthogonal by Löwdin's method, and our own script averages over energy, so counts and shares are approximate.", "A shell's centre is the mean energy of the middle 80% of its filled states, over all its element's atoms, and its marks are the means around their 10% and 90% points. Its count includes its share of the bonds, so a formally empty shell has one too.", "What a shell has below the lowest energy that is counted, as in the 2s bands of N, O and F, is left out, so its count can be short.", "Energies are from the Fermi level, and states are counted down to −12 eV, or −17 for Sn 5s. A shell may have gaps between its marks, so its centre is a mean and needn't be a level. Weight in a distant band can pull a mark far out, and the centre too.", "Densities of states are of both spins, and are converged to about 5%, except beside narrow peaks and in dips. Those at the Fermi level are averaged over about 0.1 eV, so beside a steep edge they take in its tail.", "The rest of the states lies in shells that aren't named, such as most elements' outer s, or in no orbital, as between the atoms. Most metals' empty p shells aren't projected on, so their neighbours' counts and shares take in part of that weight.", "These states are calculated without spin–orbit coupling, which would split Sn 5p.", "The remaining notes are on the crystal's structure and ground state.", "A non-collinear magnetic order, of which none was calculated, may be lower.", "r²SCAN can give a metal moments that are too large, or that the real one lacks, and can choose the wrong order.", "r²SCAN's large moments on Mn made several metals' volumes over 5% too large in our tests."], "caution": "The crystal's structure or ground state is in some doubt; see the notes after the results.", "values": {"filled_shells": {"Mn 3d": {"electrons_per_atom": 5.6, "centre_eV": -2.93, "lower_mark_eV": -5.5, "upper_mark_eV": -0.9}, "Sn 5s": {"electrons_per_atom": 1.6, "centre_eV": -8.45, "lower_mark_eV": -9.8, "upper_mark_eV": -3.2}, "Sn 5p": {"electrons_per_atom": 3.3, "centre_eV": -3.65, "lower_mark_eV": -6.5, "upper_mark_eV": -0.9}, "N 2p": {"electrons_per_atom": 4.4, "centre_eV": -5.8, "lower_mark_eV": -7.4, "upper_mark_eV": -2.4}}, "states_at_the_fermi_level_per_eV_per_atom": 0.32, "mean_states_per_eV_per_atom_in_ranges_from_the_fermi_level": {"−1.5 to 0 eV": 0.57, "−0.3 to 0 eV": 0.62, "0 to 0.3 eV": 0.27, "0 to 1.5 eV": 0.52}, "shares_at_the_fermi_level_percent": {"Mn 3d": 66, "Sn 5p": 19, "N 2p": 4, "Sn 5s": 2, "the rest": 8}, "states_at_the_fermi_level_per_eV_per_atom_of_its_element": {"Mn 3d": 0.35, "Sn 5s": 0.031, "Sn 5p": 0.31, "N 2p": 0.071}}, "structure": {"cell": {"a": 4.087}, "sites": [["Mn", "3c", 0, 0.5, 0.5], ["Sn", "1a", 0, 0, 0], ["N", "1b", 0.5, 0.5, 0.5]], "relaxed_in": "r²SCAN", "starting_structure": "a measured one from the Crystallography Open Database"}, "ground_state": {"method": "r²SCAN", "program": "our DFT code", "energy_above_hull_meV_per_atom": 0, "magnetic_order": "antiferromagnetic", "kind_of_order_is_decided_in_this_method": false}, "notes_on_the_results": {"notes": ["Within 1.5 eV of the Fermi level the density of states, per eV and atom and averaged over about 0.1 eV, is highest (0.96) at +1.40 eV. Within 1.5 eV of the Fermi level it is lowest (0.27) at −0.90 eV.", "The remaining notes are on the crystal's structure and ground state.", "The magnetic order is undecided, since the lowest states are too close to rank with confidence.", "In its magnetic order, a distortion strains the crystal by up to 2.7%, which is averaged out in the structure that is given."]}, "run_times": {"this_property": ["Our DFT code, r²SCAN single point with density of states (10 atoms, 8×8×8 k-mesh, 14×14×14 k-mesh for the density of states, spin-polarised): 28 s on 16 vCPUs (AMD EPYC)."]}}